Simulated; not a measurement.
{"material": "amorphous SiO₂/largely crystalline HfO₂ with an oxide layer of 75% Mg and 25% Pr", "family": "dipole layers between amorphous silica and largely crystalline hafnia", "design": {"dopant": "Mg", "codopant": "Pr", "share": 25}, "added_cations_1e14_per_cm2": {"Mg": 5.44, "Pr": 1.81}, "method": "Learned potentials made this structure. NEP89 quenched the two films, and PET-MAD relaxed them, and then, with every mass set to 25 u, melted the middle of the stack at 5000 K, held it at 3200 K for 4.5 ps, cooled it to 1400 K in 9 ps and then to 100 K, and relaxed it. r²SCAN in our DFT code at 500 eV (PAW, Γ point, dipole correction) then relaxed it for up to 12 steps, towards 0.12 eV/Å. Atoms tagged 0 stayed where the potentials put them, and those tagged 2 moved as one body. The undoped stacks' and crystalline oxides' values were calculated beforehand in our DFT code, with the same PAW files. A threshold shift is the vacuum step of a blank, which is the same stack with a layer of HfO₂, less this stack's. The learned potential is poor for open 4f shells, so it melted La in place of Pr, and only the DFT relaxation tells the two apart. There Pr is trivalent, with its 4f electrons held in the core, so their levels are left out of the gap.", "check_against_measurements": "This method missed its check: for six elements, differences between mean shifts were 0.32 V off, where 0.25 was allowed and predicting no change gives 0.44. That supports a large change's direction, and not its size. The other quantities are unchecked. No measured shift was compared for Pr.", "limits": "There is no silicon channel, gate metal or fixed charge, and the layer was put at the interface by hand. The potentials have no explicit long-range electrostatics. PET-MAD's energies favour large dipoles more than r²SCAN's do, so it probably exaggerates differences between layers. The slab's free faces can set its gap. The melt's height is fixed by an assumed volume for each oxide, which the added thickness mostly repeats.", "note": "This is one small glass. Its step scatters from glass to glass by 0.6 to 1.2 V, depending on the layer, so only the mean of many is a prediction. A state's shares are as our DFT code divides it among the atoms, and another division would give other shares.", "caution": "Some of these results are doubtful; see the notes after them.", "zero_of_the_shifts": "The blank only adds HfO₂ to HfO₂, which should shift nothing, yet its vacuum step lies 0.26 ± 0.05 V from that of the stack with no layer, for an unknown cause. So the zero of these shifts is unsure by about that much, and those from the blank were mostly more negative than the measured ones.", "threshold_shift_of_all_cells_V": {"mean": -0.412, "standard_error": 0.072, "cells": 128, "mean_from_the_stack_with_no_layer": -0.147}, "r2SCAN": {"vacuum_step_hafnia_less_silica_eV": -0.727, "slab_gap_eV": 4.246, "highest_filled_state_shares": {"O": 0.96, "Si": 0.0, "Hf": 0.04, "Pr": 0.0, "Mg": 0.0}, "lowest_empty_state_shares": {"O": 0.55, "Si": 0.04, "Hf": 0.32, "Pr": 0.04, "Mg": 0.06}, "threshold_shift_V": -1.217, "largest_force_left_eV_per_angstrom": 0.06, "dopants": {"Mg": {"effective_coordination_number": 4.49, "oxygen_bond_angstrom": 2.02, "share_of_its_oxygens_on_Si": 0.56, "share_of_its_oxygens_on_Hf": 0.6}, "Pr": {"effective_coordination_number": 5.51, "oxygen_bond_angstrom": 2.431, "share_of_its_oxygens_on_Si": 0.42, "share_of_its_oxygens_on_Hf": 0.83}}, "Si_O_Si_bridges": 40, "oxygens_on_one_Si": 16, "O_O_bonds": 0}, "structure_from_the_learned_potentials": {"cell_angstrom": [10.5, 10.5, 29.0], "elements": "O O O O O Si Si O Si Si Si Si O O O O O O Si O O O Si O Si Si O Si Si O O O O O O Si O O O O Si O O O O Si Si Si O O O Si Si Si O O O O O O O Si O O O Si O O Si Si O O Hf Hf O Hf Hf O Hf O O O O O Hf O O O O Hf O O Hf Hf Hf Hf Hf O Hf O O Hf Hf O O O O O O O O Hf O O Hf O Hf O O O O O Hf O O Hf O O O O O Hf O O O O Hf O Hf O O O Hf O Pr Mg O O O O Mg Pr Mg O Mg O O Mg O O Mg", "tags": "11100010101011010011110001001100010111001110101101010011110111000111000021212112221112111112212111112221211122222222222121111112212221112112122211111111111111111", "positions_angstrom": [[6.902, 0.61, 9.697], [1.084, 8.001, 9.808], [0.098, 9.148, 14.252], [3.056, 2.138, 5.594], [9.836, 2.84, 7.887], [6.588, 8.017, 8.844], [7.434, 4.681, 13.661], [6.633, 6.939, 7.64], [2.673, 8.242, 9.575], [5.746, 5.693, 7.152], [8.898, 0.842, 12.094], [9.728, 3.36, 6.333], [8.935, 10.153, 10.934], [5.622, 5.758, 16.691], [7.892, 8.933, 8.689], [2.532, 1.344, 11.663], [4.562, 0.267, 6.762], [6.863, 2.815, 7.827], [6.877, 7.537, 14.019], [0.978, 3.598, 11.992], [7.81, 1.96, 11.628], [6.522, 7.304, 10.305], [1.737, 2.535, 6.428], [1.404, 1.349, 7.504], [3.181, 6.99, 7.007], [0.665, 6.444, 10.199], [0.522, 5.616, 8.836], [4.098, 9.515, 7.628], [0.041, 7.775, 15.165], [3.795, 10.406, 13.613], [2.936, 9.624, 8.78], [5.341, 8.984, 8.517], [10.031, 4.957, 6.458], [3.574, 1.395, 16.012], [1.696, 6.51, 6.606], [1.09, 2.127, 11.475], [3.382, 8.041, 11.062], [3.007, 6.676, 13.17], [3.284, 7.019, 8.642], [5.412, 4.876, 8.513], [3.794, 1.246, 12.697], [0.59, 1.791, 9.958], [5.708, 7.464, 12.849], [1.871, 3.975, 7.196], [3.53, 2.508, 13.724], [6.883, 3.196, 6.232], [3.223, 6.424, 11.617], [2.622, 2.397, 15.106], [3.531, 8.483, 6.505], [2.72, 3.804, 15.926], [0.426, 2.668, 5.472], [6.032, 6.406, 11.555], [5.512, 3.273, 8.627], [0.095, 1.511, 8.46], [10.037, 6.494, 11.329], [7.097, 5.374, 12.153], [2.005, 5.774, 10.854], [4.616, 5.696, 11.261], [6.562, 4.777, 6.103], [5.23, 1.165, 11.899], [9.157, 7.895, 16.052], [8.315, 10.312, 9.401], [9.449, 0.382, 8.362], [4.343, 6.039, 6.427], [8.344, 2.953, 5.624], [6.393, 1.64, 10.876], [5.7, 2.91, 10.167], [7.318, 6.098, 14.606], [0.892, 5.282, 7.298], [4.426, 1.811, 6.385], [4.299, 2.592, 7.808], [5.72, 2.302, 5.537], [7.464, 1.659, 23.098], [0.385, 0.346, 19.359], [2.211, 0.516, 23.517], [0.136, 5.347, 19.124], [3.963, 1.666, 23.098], [5.757, 9.646, 19.932], [1.973, 8.33, 18.04], [2.208, 5.769, 23.525], [0.461, 2.919, 21.519], [9.211, 8.209, 23.467], [7.79, 3.386, 17.347], [9.159, 9.707, 19.81], [4.187, 0.23, 19.121], [5.716, 0.515, 23.521], [3.047, 1.781, 19.146], [5.583, 0.333, 17.57], [2.154, 9.75, 19.782], [7.269, 0.021, 18.97], [3.496, 9.575, 17.576], [0.458, 5.444, 21.711], [3.959, 6.919, 23.095], [7.185, 7.108, 17.027], [9.212, 9.577, 21.988], [4.552, 10.101, 15.829], [7.414, 3.196, 19.373], [6.111, 4.726, 19.819], [7.978, 9.91, 15.256], [0.054, 6.613, 14.033], [9.209, 5.767, 23.528], [0.46, 1.662, 23.098], [5.712, 9.58, 21.992], [7.71, 9.222, 17.474], [5.711, 5.771, 23.524], [6.066, 7.249, 18.686], [9.191, 0.887, 16.006], [6.31, 0.454, 15.168], [7.464, 0.194, 21.7], [5.71, 2.958, 23.472], [9.212, 2.954, 23.48], [2.21, 9.583, 21.989], [2.208, 8.21, 23.461], [0.46, 8.171, 21.508], [7.462, 6.916, 23.097], [0.46, 0.197, 21.702], [9.211, 4.326, 22.006], [7.47, 2.917, 21.519], [5.707, 8.212, 23.467], [8.553, 6.561, 18.427], [3.962, 8.171, 21.509], [0.546, 7.241, 18.945], [2.361, 3.273, 18.103], [3.134, 6.636, 17.914], [1.311, 7.597, 16.18], [9.634, 2.482, 17.092], [4.306, 3.827, 17.943], [7.466, 8.166, 21.511], [3.96, 5.444, 21.712], [0.416, 9.658, 17.811], [3.964, 0.197, 21.705], [5.711, 4.332, 22.003], [2.213, 2.957, 23.472], [8.068, 8.429, 13.468], [8.849, 1.581, 18.843], [3.898, 8.321, 15.167], [0.459, 6.918, 23.094], [9.09, 4.35, 19.923], [4.771, 5.686, 18.51], [9.21, 0.511, 23.518], [6.152, 1.718, 19.438], [7.463, 5.443, 21.711], [2.208, 4.33, 22.001], [3.963, 2.919, 21.516], [3.176, 6.192, 15.479], [9.493, 8.342, 18.192], [1.935, 4.504, 19.641], [6.445, 8.332, 15.384], [1.096, 1.972, 15.064], [6.262, 3.752, 14.22], [10.386, 4.969, 12.817], [5.724, 2.84, 16.157], [0.001, 0.623, 14.351], [0.303, 4.254, 17.479], [7.349, 6.638, 20.037], [10.474, 1.226, 12.346], [0.771, 1.846, 18.087], [9.791, 7.955, 12.667], [8.573, 0.396, 13.575], [8.9, 4.121, 13.682], [3.831, 8.519, 13.219]]}, "structure_after_r2SCAN": {"cell_angstrom": [10.5, 10.5, 29.0], "elements": "O O O O O Si Si O Si Si Si Si O O O O O O Si O O O Si O Si Si O Si Si O O O O O O Si O O O O Si O O O O Si Si Si O O O Si Si Si O O O O O O O Si O O O Si O O Si Si O O Hf Hf O Hf Hf O Hf O O O O O Hf O O O O Hf O O Hf Hf Hf Hf Hf O Hf O O Hf Hf O O O O O O O O Hf O O Hf O Hf O O O O O Hf O O Hf O O O O O Hf O O O O Hf O Hf O O O Hf O Pr Mg O O O O Mg Pr Mg O Mg O O Mg O O Mg", "tags": "11100010101011010011110001001100010111001110101101010011110111000111000021212112221112111112212111112221211122222222222121111112212221112112122211111111111111111", "positions_angstrom": [[6.934, 0.621, 9.655], [1.13, 7.975, 9.885], [0.346, 8.944, 14.168], [3.056, 2.138, 5.594], [9.836, 2.84, 7.887], [6.588, 8.017, 8.844], [7.55, 4.503, 13.511], [6.633, 6.939, 7.64], [2.706, 8.237, 9.596], [5.746, 5.693, 7.152], [8.959, 0.78, 12.095], [9.728, 3.36, 6.333], [8.971, 10.137, 10.898], [5.832, 5.448, 16.584], [7.892, 8.933, 8.689], [2.578, 1.186, 11.586], [4.562, 0.267, 6.762], [6.863, 2.815, 7.827], [7.045, 7.352, 13.969], [1.171, 3.507, 11.981], [7.829, 1.881, 11.667], [6.568, 7.274, 10.285], [1.737, 2.535, 6.428], [1.404, 1.349, 7.504], [3.181, 6.99, 7.007], [0.734, 6.394, 10.211], [0.522, 5.616, 8.836], [4.098, 9.515, 7.628], [0.307, 7.574, 15.103], [3.839, 10.273, 13.545], [2.936, 9.624, 8.78], [5.341, 8.984, 8.517], [10.031, 4.957, 6.458], [3.749, 1.258, 15.954], [1.696, 6.51, 6.606], [1.173, 2.04, 11.451], [3.464, 7.974, 11.052], [3.147, 6.542, 13.133], [3.284, 7.019, 8.642], [5.412, 4.876, 8.513], [3.839, 1.096, 12.621], [0.608, 1.785, 9.943], [5.85, 7.308, 12.828], [1.871, 3.975, 7.196], [3.617, 2.366, 13.633], [6.883, 3.196, 6.232], [3.323, 6.333, 11.572], [2.777, 2.25, 15.044], [3.531, 8.483, 6.505], [2.897, 3.658, 15.845], [0.426, 2.668, 5.472], [6.133, 6.299, 11.498], [5.512, 3.273, 8.627], [0.095, 1.511, 8.46], [10.109, 6.359, 11.331], [7.204, 5.234, 12.02], [2.094, 5.716, 10.799], [4.709, 5.615, 11.187], [6.562, 4.777, 6.103], [5.265, 1.041, 11.818], [9.43, 7.699, 15.992], [8.329, 10.303, 9.394], [9.449, 0.382, 8.362], [4.343, 6.039, 6.427], [8.344, 2.953, 5.624], [6.431, 1.609, 10.862], [5.734, 2.892, 10.166], [7.509, 5.898, 14.488], [0.892, 5.282, 7.298], [4.426, 1.811, 6.385], [4.299, 2.592, 7.808], [5.72, 2.302, 5.537], [7.74, 1.297, 22.991], [0.705, 0.057, 19.28], [2.488, 0.154, 23.411], [0.376, 5.063, 19.028], [4.24, 1.304, 22.991], [6.014, 9.299, 19.822], [2.269, 8.066, 17.976], [2.485, 5.407, 23.419], [0.737, 2.557, 21.412], [9.488, 7.847, 23.36], [7.956, 3.065, 17.244], [9.457, 9.415, 19.711], [4.49, 0.025, 19.098], [5.992, 0.153, 23.414], [3.155, 1.444, 19.106], [5.848, 0.138, 17.505], [2.422, 9.402, 19.713], [7.536, -0.292, 18.927], [3.772, 9.369, 17.543], [0.735, 5.082, 21.604], [4.235, 6.557, 22.988], [7.431, 6.831, 16.957], [9.488, 9.215, 21.882], [4.729, 9.934, 15.804], [7.646, 2.848, 19.286], [6.36, 4.391, 19.719], [8.148, 9.692, 15.214], [0.232, 6.415, 13.981], [9.485, 5.405, 23.421], [0.737, 1.3, 22.992], [5.989, 9.218, 21.886], [7.929, 8.925, 17.432], [5.987, 5.409, 23.418], [6.325, 6.889, 18.609], [9.412, 0.6, 15.961], [6.481, 0.259, 15.095], [7.74, -0.168, 21.593], [5.987, 2.596, 23.366], [9.488, 2.592, 23.374], [2.487, 9.221, 21.882], [2.484, 7.848, 23.354], [0.737, 7.808, 21.402], [7.738, 6.554, 22.991], [0.737, -0.165, 21.596], [9.487, 3.964, 21.899], [7.747, 2.555, 21.412], [5.984, 7.85, 23.36], [8.835, 6.262, 18.313], [4.238, 7.809, 21.402], [0.826, 6.943, 18.809], [2.576, 2.959, 18.013], [3.421, 6.368, 17.812], [1.606, 7.364, 16.075], [9.846, 2.213, 17.014], [4.542, 3.478, 17.851], [7.742, 7.804, 21.404], [4.236, 5.082, 21.605], [0.72, 9.393, 17.724], [4.241, -0.165, 21.598], [5.988, 3.97, 21.896], [2.489, 2.595, 23.366], [8.22, 8.274, 13.427], [9.051, 1.3, 18.766], [4.135, 8.181, 15.102], [0.736, 6.556, 22.988], [9.324, 4.043, 19.811], [5.014, 5.345, 18.414], [9.486, 0.149, 23.412], [6.353, 1.384, 19.456], [7.739, 5.081, 21.605], [2.485, 3.968, 21.895], [4.239, 2.557, 21.409], [3.486, 5.983, 15.413], [9.776, 8.075, 18.085], [2.188, 4.203, 19.529], [6.663, 8.09, 15.373], [1.25, 1.796, 15.041], [6.35, 3.608, 14.058], [10.53, 4.825, 12.795], [5.944, 2.611, 16.03], [0.183, 0.419, 14.287], [0.518, 3.972, 17.397], [7.63, 6.255, 19.927], [10.54, 1.172, 12.32], [0.961, 1.57, 17.998], [9.949, 7.787, 12.672], [8.722, 0.228, 13.554], [9.007, 3.92, 13.513], [3.926, 8.398, 13.191]]}, "notes_on_the_results": {"known_limit": "Where our DFT code holds a lanthanide's 4f shell in the core, it uses pslibrary's PAW files with an added f projector. That projector was set by agreement with VASP, so a repeat in VASP isn't wholly independent. "}, "run_times": ["melt and quench of 2 cells with the learned potential PET-MAD, 64 runs (161 atoms): 2,188 to 4,863 s each on 4 vCPUs (AMD EPYC, Intel Xeon).", "r²SCAN relaxation in our DFT code, 128 runs (161 atoms): 121 to 919 s each on 16 vCPUs (AMD EPYC, Intel Xeon).", "HSE06 single point in our DFT code, 4 runs (161 atoms): 596 to 662 s each on 16 vCPUs (AMD EPYC)."]}